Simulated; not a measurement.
{"formula": "Ba3GeO5", "space_group": "R3m", "property": "shifts of the vibrations at Γ with pressure", "method": {"name": "harmonic modes at Γ, from force constants by perturbation theory in r²SCAN, in cells with 2% less and more volume, with the shape and atoms relaxed", "program": "The DFT code, with our own scripts for the modes and their slopes", "known_error": "In our tests on 14 insulators without moments, half of 62 measured slopes, all under 10 cm⁻¹ per GPa, were met within 0.4, and nine in ten within 1.1."}, "notes": ["A Grüneisen parameter is −d ln ν/d ln V, and a slope is that times the frequency over the bulk modulus, both at zero pressure and 0 K.", "A line whose frequency is imaginary or zero is given no shift.", "Under 50 cm⁻¹ neither a Grüneisen parameter nor a slope counts as a value, since a small error in the forces can change them much.", "In our tests, two codes' Grüneisen parameters differed by up to 0.15 for lines above 170 cm⁻¹, and mostly by up to 0.4 for those from 90 to 150, and none under 90 was compared. For a line near 90 cm⁻¹ that pressure softens fast, they were −5.9 and −4.4.", "Polar modes are taken at their transverse frequencies.", "A negative frequency is an imaginary one.", "Wavevectors q are in the reciprocal axes of the conventional cell.", "The remaining notes are on the crystal's structure and ground state.", "The gap in r²SCAN is typically 20 to 30% too narrow, by our tests."], "caution": "Some of these results are doubtful; see the notes after them.", "values": {"highest_mode_slope_cm-1_per_GPa": null, "highest_mode_gruneisen_parameter": null, "least_gruneisen_parameter_of_modes_from_50_cm-1": null, "modes": [{"frequency_cm-1": -47, "symmetry": "E", "allowed_in": "Raman and infrared", "gruneisen_parameter": null, "slope_cm-1_per_GPa": null, "kinetic_energy_and_motion": "Ba 67%, O 32%"}, {"frequency_cm-1": -42, "symmetry": "A2", "allowed_in": "neither Raman nor infrared", "gruneisen_parameter": null, "slope_cm-1_per_GPa": null, "kinetic_energy_and_motion": "Ba 70%, O 30%"}, {"frequency_cm-1": 35, "symmetry": "A2", "allowed_in": "neither Raman nor infrared", "gruneisen_parameter": null, "slope_cm-1_per_GPa": null, "kinetic_energy_and_motion": "Ba 81%, O 19%"}, {"frequency_cm-1": 42, "symmetry": "E", "allowed_in": "Raman and infrared", "gruneisen_parameter": null, "slope_cm-1_per_GPa": null, "kinetic_energy_and_motion": "Ba 87%"}, {"frequency_cm-1": 62, "symmetry": "E", "allowed_in": "Raman and infrared", "gruneisen_parameter": null, "slope_cm-1_per_GPa": null, "kinetic_energy_and_motion": "Ba 93%"}, {"frequency_cm-1": 67, "symmetry": "A2", "allowed_in": "neither Raman nor infrared", "gruneisen_parameter": null, "slope_cm-1_per_GPa": null, "kinetic_energy_and_motion": "Ba 81%, O 19%"}, {"frequency_cm-1": 73, "symmetry": "E", "allowed_in": "Raman and infrared", "gruneisen_parameter": null, "slope_cm-1_per_GPa": null, "kinetic_energy_and_motion": "Ba 92%"}, {"frequency_cm-1": 78, "symmetry": "E", "allowed_in": "Raman and infrared", "gruneisen_parameter": null, "slope_cm-1_per_GPa": null, "kinetic_energy_and_motion": "Ba 89%"}, {"frequency_cm-1": 93, "symmetry": "A1", "allowed_in": "Raman and infrared", "gruneisen_parameter": null, "slope_cm-1_per_GPa": null, "kinetic_energy_and_motion": "Ba 40%, Ge 32%, O 28%; shifts GeO₄ groups"}, {"frequency_cm-1": 95, "symmetry": "E", "allowed_in": "Raman and infrared", "gruneisen_parameter": null, "slope_cm-1_per_GPa": null, "kinetic_energy_and_motion": "Ba 74%, Ge 15%"}, {"frequency_cm-1": 100, "symmetry": "E", "allowed_in": "Raman and infrared", "gruneisen_parameter": null, "slope_cm-1_per_GPa": null, "kinetic_energy_and_motion": "Ba 64%, Ge 24%"}, {"frequency_cm-1": 101, "symmetry": "A1", "allowed_in": "Raman and infrared", "gruneisen_parameter": null, "slope_cm-1_per_GPa": null, "kinetic_energy_and_motion": "Ba 72%, O 16%"}, {"frequency_cm-1": 113, "symmetry": "E", "allowed_in": "Raman and infrared", "gruneisen_parameter": null, "slope_cm-1_per_GPa": null, "kinetic_energy_and_motion": "Ba 76%, O 19%"}, {"frequency_cm-1": 114, "symmetry": "A1", "allowed_in": "Raman and infrared", "gruneisen_parameter": null, "slope_cm-1_per_GPa": null, "kinetic_energy_and_motion": "Ba 75%"}, {"frequency_cm-1": 125, "symmetry": "E", "allowed_in": "Raman and infrared", "gruneisen_parameter": null, "slope_cm-1_per_GPa": null, "kinetic_energy_and_motion": "O 53%, Ba 40%"}, {"frequency_cm-1": 127, "symmetry": "A1", "allowed_in": "Raman and infrared", "gruneisen_parameter": null, "slope_cm-1_per_GPa": null, "kinetic_energy_and_motion": "Ba 98%"}, {"frequency_cm-1": 138, "symmetry": "E", "allowed_in": "Raman and infrared", "gruneisen_parameter": null, "slope_cm-1_per_GPa": null, "kinetic_energy_and_motion": "O 75%; turns GeO₄ groups"}, {"frequency_cm-1": 140, "symmetry": "A1", "allowed_in": "Raman and infrared", "gruneisen_parameter": null, "slope_cm-1_per_GPa": null, "kinetic_energy_and_motion": "Ge 47%, O 31%, Ba 23%; shifts GeO₄ groups"}, {"frequency_cm-1": 146, "symmetry": "A2", "allowed_in": "neither Raman nor infrared", "gruneisen_parameter": null, "slope_cm-1_per_GPa": null, "kinetic_energy_and_motion": "O 70%, Ba 30%; turns GeO₄ groups"}, {"frequency_cm-1": 147, "symmetry": "A1", "allowed_in": "Raman and infrared", "gruneisen_parameter": null, "slope_cm-1_per_GPa": null, "kinetic_energy_and_motion": "Ba 62%, O 26%"}, {"frequency_cm-1": 150, "symmetry": "E", "allowed_in": "Raman and infrared", "gruneisen_parameter": null, "slope_cm-1_per_GPa": null, "kinetic_energy_and_motion": "O 63%, Ge 20%, Ba 17%"}, {"frequency_cm-1": 150, "symmetry": "A1", "allowed_in": "Raman and infrared", "gruneisen_parameter": null, "slope_cm-1_per_GPa": null, "kinetic_energy_and_motion": "Ba 40%, Ge 34%, O 26%; shifts GeO₄ groups"}, {"frequency_cm-1": 153, "symmetry": "E", "allowed_in": "Raman and infrared", "gruneisen_parameter": null, "slope_cm-1_per_GPa": null, "kinetic_energy_and_motion": "O 41%, Ba 36%, Ge 24%"}, {"frequency_cm-1": 157, "symmetry": "A1", "allowed_in": "Raman and infrared", "gruneisen_parameter": null, "slope_cm-1_per_GPa": null, "kinetic_energy_and_motion": "Ba 73%, O 23%"}, {"frequency_cm-1": 161, "symmetry": "E", "allowed_in": "Raman and infrared", "gruneisen_parameter": null, "slope_cm-1_per_GPa": null, "kinetic_energy_and_motion": "Ba 38%, O 36%, Ge 26%"}, {"frequency_cm-1": 167, "symmetry": "A2", "allowed_in": "neither Raman nor infrared", "gruneisen_parameter": null, "slope_cm-1_per_GPa": null, "kinetic_energy_and_motion": "O 80%, Ba 20%; turns GeO₄ groups"}, {"frequency_cm-1": 168, "symmetry": "E", "allowed_in": "Raman and infrared", "gruneisen_parameter": null, "slope_cm-1_per_GPa": null, "kinetic_energy_and_motion": "O 56%, Ba 29%, Ge 15%"}, {"frequency_cm-1": 173, "symmetry": "A2", "allowed_in": "neither Raman nor infrared", "gruneisen_parameter": null, "slope_cm-1_per_GPa": null, "kinetic_energy_and_motion": "O 82%, Ba 18%; turns GeO₄ groups"}, {"frequency_cm-1": 188, "symmetry": "A1", "allowed_in": "Raman and infrared", "gruneisen_parameter": null, "slope_cm-1_per_GPa": null, "kinetic_energy_and_motion": "O 63%, Ba 35%"}, {"frequency_cm-1": 221, "symmetry": "E", "allowed_in": "Raman and infrared", "gruneisen_parameter": null, "slope_cm-1_per_GPa": null, "kinetic_energy_and_motion": "O 96%"}, {"frequency_cm-1": 241, "symmetry": "E", "allowed_in": "Raman and infrared", "gruneisen_parameter": null, "slope_cm-1_per_GPa": null, "kinetic_energy_and_motion": "O 96%"}, {"frequency_cm-1": 280, "symmetry": "A1", "allowed_in": "Raman and infrared", "gruneisen_parameter": null, "slope_cm-1_per_GPa": null, "kinetic_energy_and_motion": "O 89%"}, {"frequency_cm-1": 294, "symmetry": "E", "allowed_in": "Raman and infrared", "gruneisen_parameter": null, "slope_cm-1_per_GPa": null, "kinetic_energy_and_motion": "O 99%; bends GeO₄ groups"}, {"frequency_cm-1": 297, "symmetry": "E", "allowed_in": "Raman and infrared", "gruneisen_parameter": null, "slope_cm-1_per_GPa": null, "kinetic_energy_and_motion": "O 98%"}, {"frequency_cm-1": 311, "symmetry": "A1", "allowed_in": "Raman and infrared", "gruneisen_parameter": null, "slope_cm-1_per_GPa": null, "kinetic_energy_and_motion": "O 90%"}, {"frequency_cm-1": 331, "symmetry": "E", "allowed_in": "Raman and infrared", "gruneisen_parameter": null, "slope_cm-1_per_GPa": null, "kinetic_energy_and_motion": "O 90%; bends GeO₄ groups"}, {"frequency_cm-1": 344, "symmetry": "E", "allowed_in": "Raman and infrared", "gruneisen_parameter": null, "slope_cm-1_per_GPa": null, "kinetic_energy_and_motion": "O 97%"}, {"frequency_cm-1": 347, "symmetry": "A1", "allowed_in": "Raman and infrared", "gruneisen_parameter": null, "slope_cm-1_per_GPa": null, "kinetic_energy_and_motion": "O 71%, Ge 29%; bends GeO₄ groups"}, {"frequency_cm-1": 354, "symmetry": "E", "allowed_in": "Raman and infrared", "gruneisen_parameter": null, "slope_cm-1_per_GPa": null, "kinetic_energy_and_motion": "O 74%, Ge 25%; bends GeO₄ groups"}, {"frequency_cm-1": 371, "symmetry": "A1", "allowed_in": "Raman and infrared", "gruneisen_parameter": null, "slope_cm-1_per_GPa": null, "kinetic_energy_and_motion": "O 80%, Ge 19%; bends GeO₄ groups"}, {"frequency_cm-1": 377, "symmetry": "E", "allowed_in": "Raman and infrared", "gruneisen_parameter": null, "slope_cm-1_per_GPa": null, "kinetic_energy_and_motion": "O 81%, Ge 18%; bends GeO₄ groups"}, {"frequency_cm-1": 383, "symmetry": "E", "allowed_in": "Raman and infrared", "gruneisen_parameter": null, "slope_cm-1_per_GPa": null, "kinetic_energy_and_motion": "O 78%, Ge 21%; bends GeO₄ groups"}, {"frequency_cm-1": 403, "symmetry": "A1", "allowed_in": "Raman and infrared", "gruneisen_parameter": null, "slope_cm-1_per_GPa": null, "kinetic_energy_and_motion": "O 85%; bends GeO₄ groups"}, {"frequency_cm-1": 674, "symmetry": "A1", "allowed_in": "Raman and infrared", "gruneisen_parameter": null, "slope_cm-1_per_GPa": null, "kinetic_energy_and_motion": "O 81%, Ge 19%; stretches Ge–O antisymmetrically"}, {"frequency_cm-1": 680, "symmetry": "E", "allowed_in": "Raman and infrared", "gruneisen_parameter": null, "slope_cm-1_per_GPa": null, "kinetic_energy_and_motion": "O 82%, Ge 18%; stretches Ge–O antisymmetrically"}, {"frequency_cm-1": 691, "symmetry": "E", "allowed_in": "Raman and infrared", "gruneisen_parameter": null, "slope_cm-1_per_GPa": null, "kinetic_energy_and_motion": "O 82%, Ge 18%; stretches Ge–O antisymmetrically"}, {"frequency_cm-1": 696, "symmetry": "A1", "allowed_in": "Raman and infrared", "gruneisen_parameter": null, "slope_cm-1_per_GPa": null, "kinetic_energy_and_motion": "O 81%, Ge 19%; stretches Ge–O antisymmetrically"}, {"frequency_cm-1": 706, "symmetry": "E", "allowed_in": "Raman and infrared", "gruneisen_parameter": null, "slope_cm-1_per_GPa": null, "kinetic_energy_and_motion": "O 83%, Ge 17%; stretches Ge–O antisymmetrically"}, {"frequency_cm-1": 729, "symmetry": "A1", "allowed_in": "Raman and infrared", "gruneisen_parameter": null, "slope_cm-1_per_GPa": null, "kinetic_energy_and_motion": "O 99%; stretches Ge–O symmetrically"}, {"frequency_cm-1": 740, "symmetry": "A1", "allowed_in": "Raman and infrared", "gruneisen_parameter": null, "slope_cm-1_per_GPa": null, "kinetic_energy_and_motion": "O 91%; stretches Ge–O"}, {"frequency_cm-1": 749, "symmetry": "A1", "allowed_in": "Raman and infrared", "gruneisen_parameter": null, "slope_cm-1_per_GPa": null, "kinetic_energy_and_motion": "O 99%; stretches Ge–O symmetrically"}, {"frequency_cm-1": 763, "symmetry": "A1", "allowed_in": "Raman and infrared", "gruneisen_parameter": null, "slope_cm-1_per_GPa": null, "kinetic_energy_and_motion": "O 92%; stretches Ge–O"}], "bulk_modulus_GPa": 73, "percent_change_of_axes_for_1_percent_of_volume": {"a": 0.3, "c": 0.41}}, "structure": {"cell": {"a": 7.97, "c": 28.651}, "sites": [["Ba", "9b", 0.1569, 0.8431, 0], ["Ba", "9b", 0.1709, 0.8291, 0.7739], ["Ba", "9b", 0.1718, 0.8282, 0.5516], ["Ge", "3a", 0, 0, 0.226], ["Ge", "3a", 0, 0, 0.443], ["Ge", "3a", 0, 0, 0.6618], ["O", "3a", 0, 0, 0.0584], ["O", "3a", 0, 0, 0.288], ["O", "3a", 0, 0, 0.5042], ["O", "3a", 0, 0, 0.6004], ["O", "3a", 0, 0, 0.8185], ["O", "3a", 0, 0, 0.9421], ["O", "9b", 0.1208, 0.8792, 0.6819], ["O", "9b", 0.2122, 0.7878, 0.0898], ["O", "9b", 0.2125, 0.7875, 0.872]], "relaxed_in": "r²SCAN", "starting_structure": "a calculated one from the Materials Project"}, "ground_state": {"method": "r²SCAN", "program": "dft", "energy_above_hull_meV_per_atom": 60, "magnetic_order": "none"}, "notes_on_the_results": {"notes": ["An imaginary frequency means that in r²SCAN the crystal would distort along that vibration. Moving the atoms along the vibration at 42i cm⁻¹ would lower the space group to R3.", "No shift counts as a value, since the structure is unstable as calculated.", "Its harmonic spectrum, by frozen waves, has a mode of 47i cm⁻¹ at q = (0, 0, 3/2), so the crystal may distort at 0 K, and all of this is for the undistorted structure.", "The remaining notes are on the crystal's structure and ground state.", "The crystal lies 60 meV per atom above another structure of this formula, one from the Materials Project in space group P4/ncc."]}, "run_times": {"this_property": ["r²SCAN relaxation in a fixed cell, 5 runs (27 atoms, 108 k-points): from 23 s (3 steps) to 32 s (5 steps) on 16 vCPUs (AMD EPYC), summing to 2.2 min.", "r²SCAN DFPT Γ-point phonons with their ground state, 3 runs (27 atoms, 25 k-points): 1.7 to 2.6 min each on 16 vCPUs (Intel Xeon), summing to 6.6 min.", "Together these used 2.4 vCPU-hours."]}}